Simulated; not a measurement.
{"formula": "LaNiGa3", "space_group": "I-4m2", "property": "relaxed structure and formation energy", "method": {"name": "r²SCAN", "program": "dft", "known_error": "On alloys and other crystals with few anions or none in our tests, it missed measured formation enthalpies by 0.05 eV per atom and volumes by 1.5% on average. Its competing phases and elements may have used any of our builds. Put on one zero, their energies agreed within 0.13 meV per atom in nine of ten, but about one magnetic run in fifty ended in another state."}, "notes": ["A learned potential took the relaxation's first steps, and DFT finished it. No distortion of lower symmetry was looked for, except any that an order of spins or orbitals brings, so the crystal may be unstable against one.", "The hull is built from a list of measured and predicted phases of these elements, in the same method. Most of those were relaxed by a learned potential and then loosely by DFT, which in a few left the potential's cell as it was.", "In our tests the cohesive energies of 22 transition metals missed by 0.4 eV per atom on average, and a compound carries its elements' errors in proportion.", "The states at the Fermi level are averaged over about 0.1 eV.", "A label such as Ga1 counts that element's sites, in the structure's order.", "The formation energy is relative to double hcp La, ferromagnetic fcc Ni and α-Ga.", "The relaxed crystal is itself among the listed phases, one from the Materials Project."], "values": {"formation_energy_eV_per_atom": -0.593, "energy_above_hull_meV_per_atom": 71, "cohesive_energy_eV_per_atom": 4.01, "band_gap_eV": 0.0, "states_at_fermi_level_per_eV_per_atom": 0.45, "unenhanced_sommerfeld_coefficient_mJ_per_K2_per_mol_of_atoms": 1.07, "density_g_per_cm3": 7.26, "volume_Å3_per_atom": 18.6, "magnetic_order": "none", "dimensions_of_bonding": 3, "is_polar": false, "nearest_neighbours_Å": {"Ga–Ga": 2.49, "Ni–Ga": 2.49, "La–Ga": 3.25}, "neighbours": {"La": "12 Ga (8 at 3.25 and 4 at 3.35 Å) and 4 Ni at 3.35 Å", "Ni": "8 Ga (4 at 2.49 and 4 at 2.99 Å) and 4 La at 3.35 Å [distorted cuboctahedron]", "Ga1": "4 Ga at 2.49 Å, 4 Ni at 2.99 Å and 4 La at 3.35 Å [distorted cuboctahedron]", "Ga2": "2 Ni at 2.49 Å, 3 Ga (2 at 2.49 and 1 at 2.57 Å) and 4 La at 3.25 Å"}, "lowest_mixture_of_other_formulas": [{"formula": "LaGa2", "space_group": "P6/mmm", "share_of_atoms": 0.45, "formation_energy_eV_per_atom": -0.819, "structure_is_from": "the Materials Project"}, {"formula": "LaNi2Ga3", "space_group": "Cmcm", "share_of_atoms": 0.3, "formation_energy_eV_per_atom": -0.612, "structure_is_by_analogy": true}, {"formula": "Ni2Ga3", "space_group": "P-3m1", "share_of_atoms": 0.25, "formation_energy_eV_per_atom": -0.426, "structure_is_from": "the Materials Project"}], "energy_above_that_mixture_meV_per_atom": 66}, "structure": {"cell": {"a": 4.23, "c": 10.395}, "sites": [["La", "2a", 0, 0, 0], ["Ni", "2c", 0, 0.5, 0.25], ["Ga", "2d", 0, 0.5, 0.75], ["Ga", "4e", 0, 0, 0.3766]], "relaxed_in": "r²SCAN", "before_relaxation": {"source": "a calculated one from the Materials Project", "space_group": "I-4m2", "cell": {"a": 4.187, "c": 10.679}, "sites": [["La", "2a", 0, 0, 0], ["Ni", "2c", 0, 0.5, 0.25], ["Ga", "2d", 0, 0.5, 0.75], ["Ga", "4e", 0, 0, 0.3795]]}}, "notes_on_the_results": {"notes": ["The crystal lies 71 meV per atom above another structure of this formula, one from OQMD in space group I4mm. That structure has a formation energy of −0.665 eV per atom and 18.7 Å³ per atom, and is listed with 5 atoms in its primitive cell. On its own mesh of k-points, that structure's gap is zero in r²SCAN.", "No lower state came from starting with parallel or opposed spins."]}, "run_times": {"relaxation_and_ground_state": ["The learned potential PET-OMat, first guess at the structure, which DFT may not use (5 atoms): 6 s on 4 vCPUs (AMD EPYC).", "r²SCAN single point, 10 runs: from 6 s (5 atoms, 400 k-points, light settings) to 19 s (10 atoms, 200 k-points, spin-polarised, light settings) on 4 vCPUs (AMD EPYC), summing to 1.8 min.", "r²SCAN single point (10 atoms, 288 k-points, spin-polarised, light settings): 14 s on 16 vCPUs (AMD EPYC).", "r²SCAN relaxation, 2 runs (5 atoms): 10 s (400 k-points, 5 steps) and 20 s (972 k-points, 4 steps) on 4 vCPUs (AMD EPYC).", "r²SCAN single point with band energies (5 atoms, 512 k-points, bands at 210 k-points): 21 s on 4 vCPUs (AMD EPYC).", "Together these used 15 vCPU-minutes."]}}